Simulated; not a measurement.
{"formula": "NH4NaNi3(P2O7)2·2H2O", "space_group": "C2/c", "property": "refractive index and optical absorption", "method": {"name": "r²SCAN+U by independent particles, moved to HSE06's gap, without excitons, local fields, phonons or spin–orbit coupling", "program": "dft", "known_error": "We have no test on magnets, and in our tests on 54 other crystals with direct gaps over 1.2 eV, it missed the refractive index measured below the gap by 3% on average."}, "notes": ["In a magnet one shift for all transitions is crude, and those within an ion's own shell, which colour many such crystals, are missing.", "The onsets share the error of HSE06's gap. In our tests on 44 magnetic insulators of 3d metals, HSE06 missed the measured gap, mostly an edge of absorption, by 0.7 eV on average, and was usually too wide.", "Coordinates of k are in the reciprocal axes of the conventional cell.", "The remaining notes are on the crystal's structure and ground state.", "In our tests on oxides of divalent Mn or Ni, the gap in r²SCAN with a U was mostly too narrow, by up to 1.8 eV.", "r²SCAN+U can choose the wrong magnetic order, or give one to a crystal that really has none."], "caution": "The crystal's structure or ground state is in some doubt; see the notes after the results.", "values": {"refractive_index_at_long_wavelengths": 1.61, "electronic_permittivity": 2.58, "refractive_index_at_589_nm": 1.62, "birefringence_at_long_wavelengths": 0.007, "birefringence_at_589_nm": 0.007, "abbe_number": 70, "onset_of_direct_absorption_at_1_per_μm_eV": 5.99, "onset_above_band_gap_eV": 0.19, "onset_of_direct_absorption_at_10_per_μm_eV": 7.36, "direct_absorption_at_589_nm_per_μm": 0, "efficiency_of_an_ideal_solar_cell_0.5_μm_thick_by_direct_absorption_percent": 0.0}, "structure": {"cell": {"a": 19.021, "b": 7.99, "c": 9.135, "beta": 108.12}, "sites": [["Na", "4e", 0, 0.5397, 0.25], ["Ni", "4c", 0.25, 0.25, 0], ["Ni", "8f", 0.1849, 0.3882, 0.4338], ["P", "8f", 0.1007, 0.3155, 0.0888], ["P", "8f", 0.1995, 0.047, 0.2429], ["O", "8f", 0.0253, 0.304, 0.9685], ["O", "8f", 0.1004, 0.4107, 0.232], ["O", "8f", 0.1147, 0.2553, 0.5185], ["O", "8f", 0.1194, 0.1215, 0.1421], ["O", "8f", 0.1608, 0.3761, 0.0223], ["O", "8f", 0.1827, 0.1221, 0.7979], ["O", "8f", 0.2301, 0.1734, 0.3714], ["O", "8f", 0.2447, 0.0438, 0.1314], ["N", "4e", 0, 0.957, 0.25], ["H", "8f", 0.015, 0.1204, 0.8462], ["H", "8f", 0.044, 0.0293, 0.2473], ["H", "8f", 0.0645, 0.2888, 0.5137], ["H", "8f", 0.1401, 0.225, 0.6268]], "relaxed_in": "r²SCAN+U (U = 2.4 eV on Ni)", "starting_structure": "a measured one from the Crystallography Open Database"}, "ground_state": {"method": "r²SCAN+U", "program": "dft", "energy_above_hull_meV_per_atom": 0, "magnetic_order": "antiferromagnetic", "kind_of_order_is_decided_in_this_method": false}, "notes_on_the_results": {"notes": ["Every transition is moved up by 1.27 eV, which makes the least direct gap 5.81 eV, as in HSE06. That is also its band gap, to within 0.02 eV.", "The transition across r²SCAN+U's least direct gap, at the zone-boundary point k = (0.5, 0.5, −0.5), is forbidden or nearly so: its Kane energy 2|p|²/m is under 0.01 eV. No transition at that point up to 3.0 eV higher has a mean Kane energy of 1 eV.", "Some polarisation reaches 1 per μm at 5.83 eV, and at 6.10 eV all of them do, a spread of 0.27 eV. The first polarisation lies perpendicular to the ab plane and the last at 4° from a, 83° apart. In between, the strongest absorption falls back to 0.49 per μm, at 5.89 eV.", "Up to 13 eV, the mean ε₂, smoothed by 0.1 eV, has peaks of 0.80 at 7.6 eV and 2.6 at 11.8 eV.", "The remaining notes are on the crystal's structure and ground state.", "The magnetic order is undecided, since the lowest states are too close to rank with confidence.", "The gap depends on the order: in r²SCAN+U and on the same k-points, another state, with a net moment of 6.0 μB per formula unit, has a gap that is 0.06 eV narrower."]}, "run_times": {"this_property": ["HSE06 single point with band energies (66 atoms, 9 k-points, bands at 7 k-points, spin-polarised): 74 s on 32 vCPUs (AMD EPYC).", "r²SCAN+U single point with independent-particle optics (66 atoms, 60 k-points, 382 bands, k·p interpolation between the k-points, spin-polarised): 4.2 min on 16 vCPUs (AMD EPYC).", "r²SCAN+U single point with independent-particle optics (66 atoms, 60 k-points, 1 k-point for the optics, 137 empty bands, spin-polarised): 5.0 min on 16 vCPUs (AMD EPYC).", "Together these used 3.1 vCPU-hours."]}}